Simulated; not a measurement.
{"formula": "SrRh2Ga2", "space_group": "Fddd", "property": "dilute substitutional solute", "of": {"solute": "As"}, "method": {"name": "r²SCAN supercell, relaxed in a fixed cell and corrected for its strain", "program": "dft", "known_error": "In pure non-magnetic metals, plain r²SCAN missed 22 measured heats of solution by 0.13 eV on average and up to 0.5, 32 changes of volume by 0.6 Å³ and up to 3.8, with transition metals' the worst, and 18 bindings with a vacancy by 0.07 eV and up to 0.2, and all three heats at saturation were 0.3 to 0.7 eV too high; no compound was checked."}, "notes": ["One atom of As took the place of one of Ga or Rh or Sr in a supercell of 60 atoms that repeats every 10.5 Å, and the atoms were relaxed in the fixed cell. Each of three unlike sites was calculated."], "caution": "Some of these results are doubtful; see the notes after them.", "structure": {"origin_choice": 2, "cell": {"a": 5.785, "b": 10.507, "c": 13.393}, "sites": [["Sr", "8a", 0.125, 0.125, 0.125], ["Rh", "16g", 0.125, 0.125, 0.5082], ["Ga", "16f", 0.125, 0.4448, 0.125]], "relaxed_in": "r²SCAN", "starting_structure": "a calculated one from the Materials Project"}, "values": {"replaces": "Ga", "heat_of_solution_from_its_element_eV": -1.76, "chemical_potential_of_the_replaced_atom_for_that_heat_from_its_element_eV": -1.39, "heat_of_solution_at_saturation_eV": 0.49, "change_of_volume_Å3_per_solute_atom": 0.2}, "ground_state": {"method": "r²SCAN", "program": "dft", "energy_above_hull_meV_per_atom": 0, "magnetic_order": "none"}, "notes_on_the_results": {"notes": ["Its heat of solution on Ga is −1.76 eV, counted from black As (space group Cmce, not its usual form), so dissolving it gives off heat. That is for the growth of the host that favours the solute most, with a chemical potential, counted from the element at 0 K, of −1.39 eV for Ga, in equilibrium with solid SrRh₃Ga₂ from OQMD and solid SrRhGa from OQMD. The heat would be 0.46 eV on Rh and 2.21 eV on Sr, in the growth that favours each. So those differences needn't be site preferences. The As prefers the site of Ga to that of Rh by 2.88 eV where the host is grown poorest in Ga, the site of Ga to that of Rh by 1.56 eV where it is poorest in Rh, and the site of Ga to that of Rh by 1.54 eV where it is poorest in Sr. At saturation the heat on Ga is 0.49 eV, with chemical potentials, counted from the elements at 0 K, of −1.97 eV for As and −1.10 eV for Ga, in equilibrium with solid SrRh₃Ga₂ from OQMD, solid Sr₃As₂ (structure by analogy) and solid RhGa from the Materials Project. That heat depends on how stable solid SrRh₃Ga₂ and solid Sr₃As₂ really are, for which only a predicted structure was used. The higher the heat at saturation, the less dissolves.", "With the As on Ga, relaxing moves the nearest atoms: 4 Rh by 0.06 Å inwards. The As stays on the site, and as nearest neighbours has 4 Rh at 2.36 to 2.40 Å. By the cell's stress and the host's bulk modulus, each atom of As would hardly change the crystal's volume, by 0.2 Å³. This state has no moments, and no run started with one on the solute.", "On Rh the As would change the volume by +8.6 Å³, and has 4 Ga at 2.44 to 2.74 Å and 1 Rh at 2.72 Å. On Sr it would change the volume by −3.5 Å³, ends 1.09 Å off the site, and has 3 Rh at 2.56 Å and 2 Ga at 2.64 to 2.81 Å.", "No site between the atoms was calculated. Each cell was relaxed again after the As had been pushed 0.3 Å off its place, so that no symmetry could hold it. That lowered the cell's energy by 0.06 eV for the lone As on Rh and 0.87 eV for the lone As on Sr, and the results above are for those forms. A lower form may still have been missed. Zero-point motion and the entropy of vibrations are left out.", "Only the neutral solute was calculated. The host's bands only touch or overlap slightly, so the real crystal may have a gap, and a charged solute may then cost less.", "The remaining notes are on the crystal's structure and ground state.", "The ground state's bands, in r²SCAN, touch or overlap only slightly, and that functional can close a real gap."]}, "run_times": {"this_property": ["Choice of a supercell: 3 s on 16 vCPUs (AMD EPYC).", "r²SCAN single point, 13 runs: from 14 s (10 atoms, 216 k-points) to 2.2 min (60 atoms, 16 k-points, spin-polarised) on 16 vCPUs, summing to 17 min.", "r²SCAN relaxation in a fixed cell, 11 runs (60 atoms, 16 k-points): from 40 s (4 steps) to 98 s (8 steps) on 16 vCPUs, summing to 12 min.", "Together these used 7.7 vCPU-hours.", "Its runs, timed or not, include those on the perfect crystal, but not any shared ones behind its elements' energies and its competing phases."]}}